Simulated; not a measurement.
{"formula": "La3Pd6Zn2", "space_group": "Im-3m", "property": "Bader charges", "method": {"name": "r²SCAN, with Bader's analysis of the density", "program": "our DFT code", "known_error": "In our tests on over 100 crystals, our DFT code's and VASP's mean charges of an element differed by 0.01 e in the median, and by about 0.3 e at most, in perchlorates, where our DFT code's match a calculation with all the electrons."}, "notes": ["A Bader charge is not an oxidation state: in a salt it's usually smaller, and in an alloy it also counts how the atoms share the space.", "Our own script averages the atoms' charges, and gives any maximum of the density on a bond between two like atoms of a non-metal or metalloid to those atoms.", "Electrons between the atoms, as in an electride, count as an atom's unless the density has a maximum there."], "caution": "The crystal's structure or ground state is in some doubt; see the notes after the results.", "values": {"mean_charges_e": {"La": 1.31, "Pd": -0.66, "Zn": 0.03}, "mean_basin_volumes_Å3": {"La": 25.1, "Pd": 19.4, "Zn": 16.8}, "electrons_outside_the_atoms_per_formula_unit": 0.02}, "structure": {"cell": {"a": 9.66}, "sites": [["La", "12e", 0.3006, 0, 0], ["Pd", "24h", 0, 0.3309, 0.3309], ["Zn", "8c", 0.25, 0.25, 0.25]], "relaxed_in": "r²SCAN", "starting_structure": "a calculated one from the Alexandria database"}, "ground_state": {"method": "r²SCAN", "program": "our DFT code", "energy_above_hull_meV_per_atom": 36, "magnetic_order": "ferromagnetic", "kind_of_order_is_decided_in_this_method": false}, "notes_on_the_results": {"notes": ["The density has maxima away from the nuclei, whose 0.02 electrons per formula unit belong to no atom.", "The remaining notes are on the crystal's structure and ground state.", "DFT often gives a metal weak moments that the real one lacks, so this one's may not be real."]}, "run_times": {"this_property": ["Our DFT code, r²SCAN single point with Bader charges (22 atoms, 6×6×6 k-mesh, spin-polarised): 49 s on 16 vCPUs (Intel Xeon)."]}}